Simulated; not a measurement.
{"formula": "Ca3CuZn2", "space_group": "Pnma", "property": "Bader charges", "method": {"name": "r²SCAN, with Bader's analysis of the density", "program": "our DFT code", "known_error": "In our tests on over 100 crystals, our DFT code's and VASP's mean charges of an element differed by 0.01 e in the median, and by about 0.3 e at most, in perchlorates, where our DFT code's match a calculation with all the electrons."}, "notes": ["Sites are numbered by element in the order of the structure's list, and are given only where an element's atoms differ by 0.05 e or more.", "A Bader charge is not an oxidation state: in a salt it's usually smaller, and in an alloy it also counts how the atoms share the space.", "Our own script averages the atoms' charges, and gives any maximum of the density on a bond between two like atoms of a non-metal or metalloid to those atoms.", "Electrons between the atoms, as in an electride, count as an atom's unless the density has a maximum there."], "values": {"mean_charges_e": {"Ca": 1.3, "Cu": -1.11, "Zn": -1.4}, "charges_of_unlike_sites_e": {"Zn1": -1.59, "Zn2": -1.21}, "mean_basin_volumes_Å3": {"Ca": 17.0, "Cu": 26.8, "Zn": 38.3}}, "structure": {"cell": {"a": 11.982, "b": 4.29, "c": 12.016}, "sites": [["Ca", "4c", 0.0544, 0.25, 0.1247], ["Ca", "4c", 0.2122, 0.25, 0.8002], ["Ca", "4c", 0.3847, 0.25, 0.0592], ["Cu", "4c", 0.125, 0.25, 0.371], ["Zn", "4c", 0.295, 0.25, 0.4944], ["Zn", "4c", 0.4688, 0.25, 0.8143]], "relaxed_in": "r²SCAN", "starting_structure": "a calculated one from the Alexandria database"}, "ground_state": {"method": "r²SCAN", "program": "our DFT code", "energy_above_hull_meV_per_atom": 7, "magnetic_order": "none"}, "run_times": {"this_property": ["Our DFT code, r²SCAN single point with Bader charges (24 atoms, 144 k-points): 25 s on 16 vCPUs (AMD EPYC)."]}}